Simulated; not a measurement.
{"conductor": "Os (hcp)", "boundary": "(31-42) twin boundary", "disorientation_deg": 44, "series": ["The resistance of grain boundaries in Os (hcp): twins by 180° about the boundary's normal", "The resistance of the (31-42) twin boundary in hcp conductors"], "method": "Landauer transmission at zero bias between two semi-infinite perfect crystals, from plane-wave PAW DFT in our DFT code, in r²SCAN, PBEsol, LAK (the meta-GGA of Lebeda, Aschebrock and Kümmel) and PBEsol+SOC (with spin–orbit coupling), all on one structure. The junction's potential comes from a slab of 155 atoms, with about 15 Å or more of each crystal, k-points that span 38 Å or more, a Gaussian smearing of 0.1 eV and no search for lower electronic states. Each crystal's potential comes from a bulk run of its own. The plane waves fade out smoothly around 540 eV in r²SCAN, 330 eV in PBEsol, 570 eV in LAK and 330 eV in PBEsol+SOC. The conductance per area, G, is averaged over the electrons' energies at 300 K, with the atoms at rest, and is summed over 432 inequivalent k-points in r²SCAN, which the program refined. With G₁ and G₂ the perfect crystals' ballistic conductances, the specific resistance is 1/G − (1/G₁ + 1/G₂)/2, a formula that takes the arriving electrons' directions to be randomised. 1 fΩ m² is 10⁻¹⁵ Ω m². In r²SCAN, PBEsol, LAK and PBEsol+SOC we left out the program's second self-consistent run, at 300 K and on refined k-points.", "structure_found_by": "The clean boundary is flat, ordered and at 0 K. 782 trials on interatomic potentials, ranked by the learned potential PET-MAD, proposed its forms. r²SCAN relaxed the best in a periodic bicrystal, whose boundaries are about 13 Å apart, and this is the lowest that ended soundly, or the simplest that ties with it. It was then set between two perfect crystals at r²SCAN's lattice, which were held at the offset of that bicrystal's grains, and r²SCAN relaxed the 19 Å between them again, in a slab with about 7 Å or more of each.", "tests": "On 15 ordered grain boundaries in 11 conductors, 25 Å of each crystal in the slab changed the resistance by at most 0.5%. Relaxing a region about 10 Å thicker around each of those boundaries changed its resistance by at most 2%. As a second code, SIESTA with TBtrans repeated 200 of our smaller ordered boundaries in PBEsol, on the same structures and by the same formula. Of those, 95 had a guest, and 183 were drawn at random. It gave no result on 2 more. Our DFT code's whole resistance differed from SIESTA's by a median 1.3%, and by at most 20%.", "lab_check": "This method missed its lab check. As a share of what measured polycrystals show for each boundary crossed, which is itself uncertain by up to twofold, the median resistance of clean coincidence boundaries was about 90% in Al, 20% in Cu and 20% in Ni. Against less certain measurements it was about 50% in Au and 80% in Mo. Aluminium's coherent twin resisted 9 times as much as in its one measurement, in each of two programs. Earlier studies by this method missed too, as real boundaries in bulk metals resisted more than the calculated ones.", "results": {"r²SCAN": {"specific_resistance_fOhm_m2": 1.39, "conductance_per_fOhm_m2": 0.4558, "perfect_crystal's_ballistic_conductance_per_fOhm_m2": 1.25, "percent_of_channels_reflected": 63.5, "program's_estimate_of_the_k_sum's_error_in_the_conductance_percent": 0.8}, "PBEsol": {"specific_resistance_fOhm_m2": 1.35, "conductance_per_fOhm_m2": 0.4656, "perfect_crystal's_ballistic_conductance_per_fOhm_m2": 1.26, "percent_of_channels_reflected": 63.0, "program's_estimate_of_the_k_sum's_error_in_the_conductance_percent": 0.8}, "LAK": {"specific_resistance_fOhm_m2": 1.53, "conductance_per_fOhm_m2": 0.4235, "perfect_crystal's_ballistic_conductance_per_fOhm_m2": 1.2, "percent_of_channels_reflected": 64.8, "program's_estimate_of_the_k_sum's_error_in_the_conductance_percent": 0.8}, "PBEsol+SOC": {"specific_resistance_fOhm_m2": 1.38, "conductance_per_fOhm_m2": 0.4511, "perfect_crystal's_ballistic_conductance_per_fOhm_m2": 1.2, "percent_of_channels_reflected": 62.3, "program's_estimate_of_the_k_sum's_error_in_the_conductance_percent": 0.7}}, "range_across_methods_as_percent_of_their_mean": 12.5, "resistivity_that_one_such_boundary_across_a_line_every_10_nm_would_add_uOhm_cm": {"r²SCAN": 13.9, "PBEsol": 13.5, "LAK": 15.3, "PBEsol+SOC": 13.8}, "copper_calculated_likewise": {"boundary": "Σ5 (210)[001] symmetric tilt boundary", "specific_resistance_fOhm_m2": {"r²SCAN": 0.142, "PBEsol": 0.14, "LAK": 0.146}, "this_boundary's_over_that": {"r²SCAN": 9.8, "PBEsol": 9.6, "LAK": 10}}, "the_boundary": {"about": "In r²SCAN, for the clean boundary in the periodic bicrystal. A bond joins atoms within 3.28 Å. An atom is disturbed if its neighbours lie, as a root mean square, over a tenth of the shortest bond from their places in either grain.", "lattice_constants_A": [2.738, 2.738, 4.318], "energy_J_m2": 2.588, "excess_volume_A3_per_A2": 0.34, "repeat's_area_A2": 44.6, "the_boundary's_plane_is": "no mirror or glide plane", "disturbed_atoms_per_nm2": 38.2, "net_bonds_missing_per_nm2": 15.7, "shortest_distances_A": {"bicrystal": {"Os–Os": 2.41}, "bulk": {"Os–Os": 2.68}}}, "its_electrons": {"method": "r²SCAN", "percent_reflected_at_0.15_eV_below_the_Fermi_level_at_it_and_0.15_eV_above": [63, 64, 63], "least_and_most_Bader_charge_e": {"between_the_crystals": {"Os": [-0.06, 0.04]}, "in_the_lower_crystal": {"Os": 0.0}}}, "structure": {"repeat_in_the_plane_A": [[6.4134, 0.0, 0.0], [-0.6002, 6.9475, 0.0]], "lower_crystal": {"fills_the_heights_below_A": 3.264, "vectors_A": [[6.4134, 0.0, 0.0], [-0.6002, 6.9475, 0.0], [-1.7534, 2.0066, 0.6291]], "atoms_A": [["Os", 0.199, 2.723, 6.2], ["Os", 2.822, 3.212, 5.99]]}, "atoms_between_A": [["Os", 2.819, 2.133, 3.472], ["Os", 0.199, 1.645, 3.688], ["Os", 1.066, 4.142, 4.11], ["Os", 4.857, 3.65, 4.314], ["Os", 5.727, 6.148, 4.724], ["Os", 3.109, 5.662, 4.943], ["Os", 4.576, 1.206, 5.377], ["Os", 1.949, 0.706, 5.561], ["Os", 2.819, 3.214, 5.97], ["Os", 0.201, 2.728, 6.213], ["Os", 1.068, 5.224, 6.639], ["Os", 4.856, 4.723, 6.802], ["Os", 6.323, 0.264, 7.24], ["Os", 3.107, 6.756, 7.487], ["Os", 4.581, 2.307, 7.919], ["Os", 1.957, 1.765, 8.037], ["Os", 2.821, 4.287, 8.458], ["Os", 0.203, 3.819, 8.752], ["Os", 1.081, 6.308, 9.219], ["Os", 4.875, 5.733, 9.344], ["Os", -0.081, 1.364, 9.705], ["Os", 3.701, 0.876, 9.986], ["Os", 1.928, 2.833, 10.443], ["Os", 4.552, 3.339, 10.544], ["Os", 2.826, 5.362, 10.951], ["Os", 0.2, 4.93, 11.366], ["Os", 4.92, 6.918, 11.641], ["Os", 1.75, 0.422, 11.81], ["Os", 0.05, 2.518, 12.307], ["Os", 2.601, 3.46, 12.705], ["Os", 4.155, 1.544, 13.081], ["Os", 2.982, 5.953, 13.554], ["Os", 5.732, 6.31, 13.828], ["Os", 4.75, 3.846, 14.201], ["Os", 0.91, 4.359, 14.377], ["Os", 0.071, 1.86, 14.832], ["Os", 2.71, 2.351, 15.101], ["Os", 1.271, 6.781, 15.472], ["Os", 4.455, 0.363, 15.632], ["Os", 3.004, 4.827, 16.046], ["Os", 5.608, 5.311, 16.327], ["Os", 4.76, 2.797, 16.673], ["Os", 0.943, 3.3, 16.9], ["Os", 0.085, 0.809, 17.346], ["Os", 2.715, 1.3, 17.563], ["Os", 1.239, 5.753, 17.95], ["Os", 3.856, 6.225, 18.169], ["Os", 2.984, 3.74, 18.601], ["Os", 5.617, 4.218, 18.805], ["Os", 4.746, 1.72, 19.227], ["Os", 0.951, 2.22, 19.438], ["Os", -0.513, 6.671, 19.855], ["Os", 2.709, 0.209, 20.065], ["Os", 1.239, 4.66, 20.487], ["Os", 3.859, 5.153, 20.689], ["Os", 2.991, 2.66, 21.104], ["Os", 5.611, 3.149, 21.319], ["Os", 4.744, 0.649, 21.738], ["Os", 0.952, 1.138, 21.947]], "upper_crystal": {"fills_the_heights_above_A": 22.16, "vectors_A": [[-6.4134, 0.0, 0.0], [0.6002, -6.9475, 0.0], [1.7534, -2.0066, 0.6291]], "atoms_A": [["Os", 5.614, 4.224, 18.804], ["Os", 2.992, 3.735, 18.595]]}}, "run_times": ["r²SCAN relaxation between two leads, in our DFT code (103 atoms): 317 s on 32 vCPUs (AMD EPYC 9755).", "r²SCAN transmission in our DFT code (155 atoms): 188 s on one H100.", "PBEsol transmission in our DFT code (155 atoms): 157 s on one H100.", "LAK transmission in our DFT code (155 atoms): 191 s on one H100.", "PBEsol+SOC transmission in our DFT code (155 atoms): 909 s on one H100."]}